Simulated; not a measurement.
{"formula": "Sr2Al2GeO7", "space_group": "P2_1", "property": "band gap under pressure", "method": {"name": "r²SCAN, from cells of slightly less and more volume with the shape and atoms relaxed, at 0 K", "program": "dft", "known_error": "In our tests of r²SCAN on nine mostly stiff crystals without moments, the gap's dE/d ln V was on average 1.0 eV from the measured one and its dE/dP 7 meV per GPa, though a soft crystal's error per GPa can be many times that."}, "notes": ["The remaining notes are on the crystal's structure and ground state.", "The gap in r²SCAN is typically 20 to 30% too narrow, by our tests."], "structure": {"cell": {"a": 5.337, "b": 7.921, "c": 7.93, "beta": 90.72}, "sites": [["Sr", "2a", 0.0058, 0, 0.3988], ["Sr", "2a", 0.0176, 0.3219, 0.0749], ["Al", "2a", 0.4681, 0.5225, 0.8949], ["Al", "2a", 0.4991, 0.6673, 0.25], ["Ge", "2a", 0.4644, 0.8097, 0.6082], ["O", "2a", 0.2101, 0.0236, 0.111], ["O", "2a", 0.2135, 0.3069, 0.3924], ["O", "2a", 0.3114, 0.7452, 0.4184], ["O", "2a", 0.3182, 0.335, 0.8236], ["O", "2a", 0.3187, 0.0051, 0.6519], ["O", "2a", 0.3237, 0.5744, 0.0874], ["O", "2a", 0.3295, 0.6747, 0.7572]], "relaxed_in": "r²SCAN", "starting_structure": "a guess, made by putting other elements into another crystal's structure, and relaxing or resizing it with learned potentials"}, "values": {"gap_slope_with_pressure_meV_per_GPa": 37.7, "gap_slope_with_log_volume_eV": -3.74, "least_direct_gap_slope_with_log_volume_eV": -3.4, "hydrostatic_bulk_modulus_GPa": 99.1}, "ground_state": {"method": "r²SCAN", "program": "dft", "energy_above_hull_meV_per_atom": 0, "band_gap_eV": 4.32, "magnetic_order": "none"}, "notes_on_the_results": {"notes": ["With 2% less and more volume (steps of 0.02 in ln V), and the shape and atoms relaxed, the pressure changes by +2.07 and −1.90 GPa, which is a bulk modulus of 99.1 GPa. Each 1% of volume changes a by 0.42%, b by 0.29% and c by 0.29%, and the angles too.", "The r²SCAN gap changes by +74 meV when squeezed and by −76 meV when stretched, so dE/d ln V is −3.74 eV and dE/dP is 37.7 meV per GPa.", "The least direct gap changes by +66 meV when squeezed and by −70 meV when stretched, so its dE/d ln V is −3.40 eV and its dE/dP is 34.3 meV per GPa."]}, "run_times": {"this_property": ["r²SCAN relaxation in a fixed cell, 7 runs (24 atoms, 126 k-points): from 26 s (1 step) to 72 s (5 steps) on 16 vCPUs (AMD EPYC), summing to 5.8 min.", "r²SCAN single point with band energies, 3 runs (24 atoms, 24 k-points, bands at 57 k-points): 20 to 23 s each on 16 vCPUs (AMD EPYC), summing to 63 s.", "Together these used 1.8 vCPU-hours."]}}